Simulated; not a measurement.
{"formula": "Y2NpPuO8", "space_group": "P-1", "property": "orbital make-up of the electronic states", "method": {"name": "r²SCAN+U (U = 1 eV on Np and 1 eV on Pu), with Löwdin's projections of the states", "program": "dft", "known_error": "We haven't tested it with a U on an f shell, and without a U another choice of orbitals often changes a share by 10 to 60% of itself, and typically moves a centre by 0.1 eV, or by 0.3 for an early metal's d and 0.7 for a metal's p."}, "notes": ["The DFT code projects the states on free atoms' orbitals, made orthogonal by Löwdin's method, and our own script averages over energy, so counts and shares are approximate.", "A shell's centre is the mean energy of the middle 80% of its filled states, over all its element's atoms, and its marks are the means around their 10% and 90% points. Its count includes its share of the bonds, so a formally empty shell has one too.", "What a shell has below the lowest energy that is counted, as in the 2s bands of N, O and F, is left out, so its count can be short.", "Energies are from the valence-band top, and states are counted down to −12 eV. A shell may have gaps between its marks, so its centre is a mean and needn't be a level. Weight in a distant band can pull a mark far out, and the centre too.", "The U lowers the filled states of the shell that it acts on and raises the empty ones, so these figures depend on its size.", "In reality the 5f states of Np and Pu are much changed by spin–orbit coupling and by correlation, which are left out, so their figures are only a rough guide.", "The shares of the highest filled and the lowest empty state are means over any states that are degenerate with them. Those within 0.3 eV can differ, since a flatter band nearby can outweigh that state.", "The rest of the states lies in shells that aren't named, such as most elements' outer s, or in no orbital, as between the atoms. Most metals' empty p shells aren't projected on, so their neighbours' counts and shares take in part of that weight.", "The d shells of Y, Np and Pu are wide enough to take in part of the neighbours' states, so their weight in the filled states can be too high.", "The remaining notes are on the crystal's structure and ground state.", "The ground state's moments on neptunium and plutonium are the spins alone, without the orbital moments that spin–orbit coupling brings. The real moments on neptunium and plutonium, and their order, may be quite different, or they may vanish.", "r²SCAN+U can choose the wrong magnetic order, or give one to a crystal that really has none."], "caution": "The crystal's structure or ground state is in some doubt; see the notes after the results.", "values": {"filled_shells": {"Y 4d": {"electrons_per_atom": 1.1, "centre_eV": -3.38, "lower_mark_eV": -4.6, "upper_mark_eV": -1.6}, "Np 6d": {"electrons_per_atom": 1.5, "centre_eV": -4.04, "lower_mark_eV": -4.9, "upper_mark_eV": -2.3}, "Np 5f": {"electrons_per_atom": 3.6, "centre_eV": -1.6, "lower_mark_eV": -3.5, "upper_mark_eV": -0.3}, "Pu 6d": {"electrons_per_atom": 1.4, "centre_eV": -3.92, "lower_mark_eV": -4.8, "upper_mark_eV": -2.2}, "Pu 5f": {"electrons_per_atom": 4.7, "centre_eV": -1.93, "lower_mark_eV": -3.6, "upper_mark_eV": -0.8}, "O 2p": {"electrons_per_atom": 4.7, "centre_eV": -2.77, "lower_mark_eV": -4.5, "upper_mark_eV": -1.2}}, "shares_within_0.3_eV_of_the_valence_band_top_percent": {"Np 5f": 59, "O 2p": 29, "Pu 5f": 8, "Y 4d": 1, "the rest": 3}, "shares_within_0.3_eV_of_the_conduction_band_bottom_percent": {"Pu 5f": 67, "O 2p": 20, "Np 5f": 8, "Y 4d": 1, "Np 6d": 1, "the rest": 3}, "shares_of_the_highest_filled_state_percent": {"Np 5f": 63, "O 2p": 33, "Y 4d": 1, "the rest": 3}, "shares_of_the_lowest_empty_state_percent": {"Pu 5f": 77, "O 2p": 16, "Y 4d": 2, "Np 6d": 1, "the rest": 3}, "other_spins_edge_below_the_valence_band_top_eV": 0.7, "other_spins_edge_above_the_conduction_band_bottom_eV": 1.04, "top_and_bottom_have_opposite_spins": false}, "structure": {"cell": {"a": 3.786, "b": 5.335, "c": 7.566, "alpha": 86.71, "beta": 89.87, "gamma": 87.23}, "sites": [["Y", "2i", 0.4997, 0.5005, 0.2527], ["Np", "1a", 0, 0, 0], ["Pu", "1b", 0, 0, 0.5], ["O", "2i", 0.0214, 0.2356, 0.7624], ["O", "2i", 0.0208, 0.242, 0.2651], ["O", "2i", 0.4703, 0.7619, 0.9871], ["O", "2i", 0.4824, 0.7608, 0.4876]], "relaxed_in": "r²SCAN+U (U = 1 eV on Np and 1 eV on Pu)", "starting_structure": "a calculated one from the Alexandria database"}, "ground_state": {"method": "r²SCAN+U", "program": "dft", "energy_above_hull_meV_per_atom": 16, "magnetic_order": "ferromagnetic"}, "notes_on_the_results": {"notes": ["The remaining notes are on the crystal's structure and ground state.", "The crystal's relaxation began in space group Pmmm with 12 atoms in the primitive cell, and didn't keep that symmetry.", "The electrons with a U may settle in several states, and this is the lowest that a search found in this cell. An order of f orbitals can distort a crystal far more here than it really does."]}, "run_times": {"this_property": ["r²SCAN+U single point with density of states (12 atoms, 192 k-points, 1,320-point k-mesh for the density of states, spin-polarised): 2.8 min on 16 vCPUs (Intel Xeon)."]}}